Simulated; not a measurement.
{"formula": "H4B2O4", "space_group": "P2_1/c", "property": "relaxed structure and ground state", "method": {"name": "vdW-DF-cx", "program": "VASP 6.6.1", "in_general": "The crystal is relaxed with density functional theory in VASP, a plane-wave PAW code, using vdW-DF-cx, a nonlocal van der Waals functional, with spin. DFT starts from a learned potential's guess (PET-MAD or PET-OMat) where that lies near the starting structure, and from the starting structure too where the guess goes far. A few collinear magnetic orders are tried wherever a moment survives, and the relaxation keeps the starting symmetry unless such an order lowers it. All this is at 0 K, for perfectly ordered crystals, without zero-point energy, spin–orbit coupling or a Hubbard U. VASP gives the energies, forces and stresses, and our own optimiser moves the atoms and the cell, with the stress corrected for the finite cutoff."}, "notes": ["Its formula, as written here, counts as 2 formula units."], "structure": {"cell": {"a": 7.317, "b": 7.632, "c": 7.098, "beta": 116.12}, "sites": [["H", "4e", 0.0667, 0.1986, 0.0634], ["H", "4e", 0.1992, 0.5664, 0.698], ["H", "4e", 0.3391, 0.6214, 0.3466], ["H", "4e", 0.3772, 0.1578, 0.8804], ["B", "4e", 0.0808, 0.577, 0.0846], ["B", "4e", 0.4232, 0.0826, 0.4231], ["O", "4e", 0.0548, 0.7442, 0.56], ["O", "4e", 0.2434, 0.0562, 0.2448], ["O", "4e", 0.2527, 0.5229, 0.2577], ["O", "4e", 0.4767, 0.2454, 0.9772]], "relaxed_in": "vdW-DF-cx", "starting_structure": "a measured one from the Crystallography Open Database", "before_relaxation": {"space_group": "P2_1/c", "cell": {"a": 7.409, "b": 7.666, "c": 7.042, "beta": 116.04}, "sites": [["H", "4e", 0.048, 0.211, 0.042], ["H", "4e", 0.208, 0.546, 0.708], ["H", "4e", 0.328, 0.605, 0.334], ["H", "4e", 0.392, 0.176, 0.901], ["B", "4e", 0.08, 0.5763, 0.0839], ["B", "4e", 0.4235, 0.0816, 0.4243], ["O", "4e", 0.0537, 0.7468, 0.5591], ["O", "4e", 0.2462, 0.0551, 0.2479], ["O", "4e", 0.2498, 0.5226, 0.2543], ["O", "4e", 0.4758, 0.2485, 0.9797]]}}, "values": {"volume_Å3_per_atom": 8.9, "density_g_per_cm3": 1.67, "formation_energy_eV_per_atom": -1.372, "band_gap_eV": 4.68, "least_direct_gap_eV": 4.68, "magnetic_order": "none"}, "measured": ["Measured at an unlisted temperature: a = 7.409 Å, b = 7.666 Å, c = 7.042 Å and β = 116.04° (Baber et al., New Journal of Chemistry, 2003; COD 7050579). The relaxed volume is 1.0% smaller. In the measured cell, the relaxed fractional coordinates put every atom but H within 0.04 Å of its measured place, and every H within 0.20 Å. A measured place of H is often rough, above all where it was found with X-rays, which hardly see H and put it too near the atom that it is bonded to."], "notes_on_the_results": {"notes": ["Relaxed H₄B₂O₄ (its formula unit is taken as H₂BO₂): space group P2_1/c, 40 atoms in the primitive cell, 8.90 Å³ per atom, 1.67 g/cm³", "Neighbours: H1, H2, H3 and H4 have 1 O at 1.00 to 1.01 Å, and face 1 O at 1.67 to 1.74 Å (O–H···O 162 to 166°). B1 and B2 have 2 O at 1.38 Å (115 to 116° apart) and 1 B at 1.72 Å. O1, O2, O3 and O4 have 1 H at 1.00 to 1.01 Å and 1 B at 1.38 Å.", "The strongest bonds, judged by their lengths, form separate H₄B₂O₄ groups, and the shortest contact between those is H–O at 1.67 Å. Between atoms other than H it is O–O at 2.66 Å.", "DFT ends in this structure both from the starting structure and from a learned potential's guess.", "Formation energy: −1.372 eV per atom, from H₂ molecules, α-rhombohedral B (space group R-3m) and O₂ molecules.", "Magnetism: no moments survive from a start with parallel spins.", "Band gap (vdW-DF-cx): 4.68 eV, direct, at Γ. The valence bands are as high at a point near k = (0.07, 0, −0.27), to within 0.01 eV. Here k is in the reciprocal axes of the conventional cell."]}, "run_times": {"this_calculation": ["The learned potential PET-MAD, first guess at the structure, which DFT may not use (40 atoms): 18 s on 4 vCPUs (AMD EPYC).", "VASP, vdW-DF-cx single point, 2 runs (40 atoms, 16 k-points, spin-polarised, light settings): 78 to 86 s each on 32 vCPUs (AMD EPYC).", "The learned potential PET-OMat, finite-difference Hessian to precondition DFT's relaxation, 3 runs (40 atoms): 12 to 24 s each on 4 vCPUs, summing to 48 s.", "VASP, vdW-DF-cx relaxation, 3 runs (40 atoms): from 4.5 min (60 k-points, 3 steps) to 8.9 min (8 k-points, 11 steps) on 32 vCPUs (AMD EPYC), summing to 19 min.", "VASP, vdW-DF-cx single point with band energies (40 atoms, 36 k-points, bands at 91 k-points): 3.5 min on 32 vCPUs (AMD EPYC).", "Together these used 13 vCPU-hours."]}}